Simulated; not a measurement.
{"material": "amorphous As₁₃Se₅₆S₃₁", "family": "infrared chalcogenide glasses", "design": {"base": "Se", "second": "As", "second_percent": 13, "third": "S", "third_percent": 31, "fourth": null, "fourth_percent": 0}, "nominal_atomic_percent": {"As": 13.0, "S": 31.0, "Se": 56.0}, "method": "One cell of this glass, which learned potentials quenched from the melt and DFT then relaxed. One cell's values scatter about the glass's. The melts were cooled under a load, which was chosen to bring six trial glasses near their measured densities. So fast a quench leaves more disorder than a real glass has, and the composition may really crystallise or unmix. The cells were relaxed in r²SCAN+rVV10 at one k-point, without spin, first by VASP and then more tightly by our DFT code, which moved this cell's atoms by up to 1.14 Å. The density, the neighbours, the spectrum and HSE06's levels are our DFT code's, of the cells as it left them. The moduli, the formation energy and any dielectric constant are VASP's, of the cells as VASP had left them. A cell counts as relaxed if no force is over 0.15 eV/Å. A learned potential proposes how the ions follow a strain or a field, and directions in which it slides are pinned. That can leave one cell's modulus a fifth too high. The moduli are Voigt's averages, an upper bound. Neighbours are counted within 0.4 Å of the sum of their covalent radii but not across four-membered rings, and their means are over the atoms. The mean bond length averages each kind of bond's median. The formation energy is from the elements' crystals and molecules, whose runs had their own cutoff and k-meshes, with no correction. The electrons' responses are plain r²SCAN's. The spectrum is our DFT code's, of independent electrons on a 2×2×2 mesh, with the empty bands raised by HSE06's shift. Tauc's line is fitted where α is 100,000 to 400,000 per cm. The index is at 1550 nm, from that spectrum alone. The index leaves out the defects' absorption, below the Tauc gap or under 0.25 eV in r²SCAN. From that cut up to the foot of the range of Tauc's fit, or to 0.2 eV above the cut if that is higher, ε₂ is capped by a curve of Tauc's form, (1 − cut/E)², which is scaled to meet the spectrum there, so that ε₂ falls to zero with no step. That shape is a choice. The cut, and the share of ε₂ that the cap keeps, are the whole glass's. A nearly gapless cell's index can be a fifth from the others'. In plain r²SCAN this cell's gap is 0.86 eV at Γ, but 0.80 eV on the spectrum's mesh, so a gap at Γ overstates its band gap.", "check_against_measurements": {"summary": "Against measurements on chalcogenide films and glasses, this method's mean error, and its root-mean-square error in a change, were: density 3% low and 4% (32 cases, and 1 with no value); Young's modulus 14% low and 20% (32 cases); index 7% high and 11% (18 cases); dielectric constant κ 4% high and 24% (8 cases, and 2 with no value); Tauc gap 22% low and 29% (27 cases). Over amorphous materials of all sorts, they were 1% high and 2% for 50 bond lengths, and 1% high and 13% for 53 coordination numbers. Between like materials the Tauc gap did no better than predicting no change. There were too few cases to judge dielectric constant κ. No formation energy or thermal conductivity was compared. The check didn't have the cap on the spectrum, or our DFT code's relaxation, spectra and levels, so the errors with those are untested.", "properties": {"density": {"bar": "met", "least_change_taken_as_resolved": "10%"}, "Young's modulus": {"bar": "missed, with an error in a change of 20%, against a bar of 13% and 44% for predicting no change", "least_change_taken_as_resolved": "22%"}, "refractive index": {"bar": "missed, with an error in a change of 11%, against a bar of 3.5% and 22% for predicting no change", "least_change_taken_as_resolved": "13%"}, "mean bond length": {"bar": "missed, with an error in a change of 2.7% among films, against a bar of 2% and 22% for predicting no change", "least_change_taken_as_resolved": "4%"}, "mean coordination number": {"bar": "missed, with an error in a change of 13% (15% among films), against a bar of 10% and 69% for predicting no change", "least_change_taken_as_resolved": "17%"}}, "failed": {"Tauc gap, between like materials": "an error in a change of 29%, against a bar of 9% and 24% for predicting no change"}}, "atoms_in_the_cell": {"As": 14, "S": 31, "Se": 56}, "density_g_per_cm3": 3.684, "youngs_modulus_gpa": null, "mean_coordination": 2.139, "mean_bond_length_angstrom": 2.307, "formation_energy_ev_per_atom": 0.067, "refractive_index": 2.589, "tauc_gap_ev": 1.631, "bulk_modulus_gpa": null, "shear_modulus_gpa": null, "hse06_gap_between_levels_at_gamma_ev": 1.24, "failures": ["It gave no response to a field. As VASP had left it, its gap in r²SCAN is under 0.25 eV, which is too narrow for a finite field."], "structure_from_the_learned_potential": {"cubic_cell_side_angstrom": 14.405, "positions_angstrom": {"As": [[13.422, 11.502, 3.046], [8.221, 7.136, 12.415], [2.848, 13.457, 12.335], [4.396, 10.52, 10.964], [4.267, 5.51, 9.973], [0.145, 8.395, 3.053], [4.804, 3.195, 7.878], [1.65, 1.878, 14.137], [7.568, 11.812, 1.997], [8.133, 2.447, 8.703], [5.142, 10.253, 4.15], [0.717, 3.322, 2.407], [12.126, 9.793, 7.42], [14.363, 1.113, 4.757]], "S": [[8.371, 7.388, 8.547], [12.502, 12.424, 11.982], [1.444, 13.546, 10.502], [13.442, 2.932, 5.815], [4.498, 14.257, 5.794], [2.417, 10.875, 8.237], [3.113, 3.617, 9.305], [5.593, 4.634, 11.656], [5.06, 13.773, 1.62], [1.127, 12.417, 3.424], [10.171, 4.804, 7.303], [0.402, 4.971, 10.867], [10.368, 2.403, 1.285], [12.316, 13.472, 2.699], [10.145, 12.841, 14.365], [10.985, 11.694, 7.983], [5.943, 5.086, 8.483], [12.598, 7.347, 2.912], [8.214, 14.239, 4.286], [5.767, 12.13, 0.618], [9.264, 0.477, 8.848], [7.676, 2.655, 6.419], [11.122, 1.117, 8.261], [6.669, 13.137, 10.887], [7.512, 0.066, 12.129], [6.046, 6.758, 0.735], [2.627, 2.267, 1.785], [13.86, 10.422, 9.892], [4.423, 4.251, 13.279], [9.227, 8.803, 11.264], [1.878, 6.903, 5.97]], "Se": [[0.349, 9.101, 0.775], [12.231, 14.372, 4.704], [9.431, 7.21, 0.117], [9.334, 12.406, 4.86], [4.482, 11.036, 7.47], [4.094, 6.161, 14.353], [1.252, 13.924, 14.081], [3.693, 7.72, 6.877], [13.858, 2.182, 0.7], [0.949, 1.271, 10.608], [12.28, 7.134, 5.166], [2.11, 8.129, 10.172], [10.885, 9.044, 5.489], [12.651, 5.481, 11.069], [2.555, 11.746, 1.926], [11.958, 2.527, 9.77], [6.488, 0.97, 1.064], [9.157, 1.602, 5.202], [9.652, 4.856, 3.602], [12.854, 10.264, 11.909], [8.091, 10.911, 6.111], [10.335, 12.801, 12.175], [14.291, 8.377, 9.327], [8.372, 3.555, 12.635], [6.616, 11.05, 11.721], [1.61, 6.492, 11.869], [1.331, 10.26, 6.367], [9.325, 5.28, 11.317], [12.43, 5.346, 13.416], [13.733, 11.426, 6.44], [6.208, 5.887, 2.771], [0.697, 3.636, 7.095], [2.881, 1.209, 6.426], [1.827, 6.713, 2.454], [13.151, 1.418, 11.477], [5.145, 13.286, 7.679], [4.814, 8.319, 11.535], [2.195, 4.722, 5.625], [5.31, 8.04, 5.176], [11.683, 7.483, 13.962], [0.652, 5.303, 1.028], [11.318, 4.288, 1.969], [7.638, 4.057, 2.692], [10.223, 2.352, 13.506], [9.292, 10.879, 0.577], [7.15, 9.623, 2.91], [5.969, 1.609, 9.32], [10.386, 7.79, 9.602], [3.378, 9.641, 2.615], [2.828, 11.128, 12.784], [11.907, 6.012, 7.83], [8.908, 11.217, 8.358], [13.366, 11.019, 0.692], [5.991, 1.317, 13.215], [8.784, 6.405, 6.665], [0.898, 14.341, 6.633]]}}, "structure_relaxed_by_dft": {"cubic_cell_side_angstrom": 14.284, "positions_angstrom": {"As": [[13.628, 11.384, 3.132], [8.135, 6.905, 11.915], [2.88, 13.59, 11.736], [4.485, 10.209, 10.795], [4.357, 5.723, 10.026], [0.418, 8.212, 3.131], [4.718, 3.397, 7.9], [1.51, 1.904, 13.866], [7.755, 11.235, 1.749], [7.987, 2.61, 8.769], [5.287, 9.988, 4.0], [1.535, 2.77, 2.639], [12.01, 10.319, 6.848], [13.748, 1.464, 4.727]], "S": [[7.967, 7.607, 8.402], [12.742, 11.937, 11.739], [1.445, 13.663, 9.889], [12.878, 3.32, 5.844], [4.224, 0.269, 5.715], [2.331, 10.86, 8.088], [3.04, 3.959, 9.292], [5.7, 4.655, 11.595], [5.376, 13.3, 1.475], [1.364, 12.554, 3.303], [9.803, 5.151, 7.357], [0.515, 5.025, 11.353], [10.192, 2.06, 1.374], [12.159, 13.153, 2.822], [10.279, 12.391, 14.139], [10.84, 12.123, 7.625], [6.004, 5.203, 8.442], [12.786, 6.966, 3.225], [7.659, 14.206, 4.576], [5.971, 11.65, 0.402], [9.197, 0.682, 8.782], [7.648, 2.907, 6.443], [10.966, 1.539, 8.17], [6.65, 12.951, 10.476], [7.633, 14.196, 11.721], [5.621, 6.456, 1.149], [3.137, 2.039, 1.206], [12.834, 9.372, 9.697], [4.575, 3.933, 13.129], [9.71, 8.505, 11.311], [1.693, 7.075, 5.96]], "Se": [[0.327, 8.824, 0.81], [11.861, 14.159, 4.755], [8.79, 6.92, 14.265], [8.599, 12.233, 5.002], [4.353, 11.242, 7.253], [3.878, 5.622, 0.114], [1.281, 13.839, 13.521], [3.623, 7.739, 6.803], [14.073, 1.732, 1.321], [0.961, 1.475, 10.247], [11.897, 7.524, 5.124], [1.98, 8.183, 10.046], [10.87, 9.676, 4.824], [12.693, 5.641, 11.594], [2.644, 11.634, 1.797], [11.846, 2.746, 9.832], [6.872, 0.572, 0.923], [8.953, 1.573, 5.328], [9.383, 5.091, 3.089], [12.955, 9.757, 11.905], [7.618, 10.96, 6.653], [10.584, 12.449, 11.969], [14.263, 7.747, 9.021], [8.501, 3.302, 12.425], [6.785, 10.844, 11.226], [1.991, 6.578, 11.909], [1.215, 10.255, 6.296], [9.495, 5.04, 11.17], [12.139, 5.292, 13.899], [13.759, 11.842, 6.185], [5.958, 5.182, 2.95], [0.268, 3.932, 7.127], [2.657, 1.663, 6.389], [2.027, 6.535, 2.379], [13.107, 1.403, 11.299], [4.872, 13.521, 7.568], [4.73, 8.243, 12.003], [1.81, 4.895, 5.573], [5.237, 7.791, 5.087], [11.114, 7.31, 0.109], [0.641, 4.774, 1.611], [11.221, 3.651, 2.459], [7.604, 3.663, 2.354], [10.306, 2.154, 13.421], [9.444, 10.337, 0.27], [7.188, 9.1, 2.747], [5.815, 1.727, 9.321], [10.038, 8.323, 9.149], [3.408, 9.525, 2.544], [3.073, 11.311, 12.45], [11.398, 6.258, 8.361], [9.067, 11.346, 8.59], [13.403, 10.893, 0.775], [6.219, 1.077, 13.029], [8.645, 6.82, 6.472], [0.658, 0.403, 6.507]]}}, "structure_as_vasp_had_left_it": {"cubic_cell_side_angstrom": 14.348, "positions_angstrom": {"As": [[13.44, 11.448, 3.003], [8.101, 6.95, 12.225], [2.841, 13.459, 12.104], [4.373, 10.285, 10.979], [4.317, 5.516, 9.99], [0.382, 8.408, 2.996], [4.794, 3.177, 7.937], [1.576, 1.957, 13.983], [7.577, 11.663, 1.899], [8.106, 2.437, 8.771], [5.173, 10.189, 4.058], [0.729, 3.391, 2.343], [11.982, 10.012, 7.187], [14.238, 1.194, 4.756]], "S": [[8.35, 7.323, 8.404], [12.546, 12.29, 11.932], [1.385, 13.54, 10.283], [13.25, 3.049, 5.772], [4.399, 14.326, 5.821], [2.35, 10.814, 8.158], [3.094, 3.674, 9.33], [5.621, 4.554, 11.652], [5.182, 13.682, 1.542], [1.164, 12.443, 3.46], [10.161, 4.794, 7.355], [0.422, 4.937, 11.176], [10.224, 2.258, 1.39], [12.256, 13.398, 2.64], [10.2, 12.755, 14.325], [10.826, 11.846, 7.93], [5.989, 5.063, 8.474], [12.792, 7.231, 3.04], [8.026, 14.316, 4.347], [5.809, 12.048, 0.486], [9.249, 0.475, 8.743], [7.678, 2.783, 6.481], [11.08, 1.246, 8.217], [6.744, 12.9, 10.767], [7.607, 14.233, 11.999], [5.904, 6.582, 0.67], [2.611, 2.324, 1.675], [13.705, 10.22, 9.762], [4.455, 3.952, 13.187], [9.297, 8.689, 11.286], [1.833, 6.938, 5.873]], "Se": [[0.342, 8.995, 0.663], [12.123, 14.341, 4.621], [9.064, 7.018, 0.112], [9.148, 12.451, 4.841], [4.375, 11.053, 7.301], [3.972, 5.736, 0.095], [1.311, 13.93, 13.903], [3.649, 7.749, 6.807], [13.764, 2.144, 0.727], [0.899, 1.305, 10.467], [12.214, 7.391, 5.141], [2.044, 7.98, 9.967], [10.736, 9.284, 5.221], [12.646, 5.538, 11.347], [2.588, 11.796, 1.95], [11.871, 2.55, 9.836], [6.626, 0.929, 0.95], [9.104, 1.666, 5.266], [9.668, 5.082, 3.563], [12.863, 10.114, 11.862], [7.973, 10.91, 6.102], [10.384, 12.698, 12.127], [14.196, 8.185, 9.172], [8.43, 3.392, 12.483], [6.665, 10.833, 11.626], [1.793, 6.523, 11.871], [1.197, 10.252, 6.336], [9.398, 5.144, 11.228], [12.185, 5.271, 13.668], [13.641, 11.6, 6.323], [6.258, 5.878, 2.747], [0.486, 3.779, 7.106], [2.812, 1.35, 6.502], [1.998, 6.684, 2.373], [13.078, 1.36, 11.461], [5.048, 13.281, 7.657], [4.701, 8.186, 11.9], [2.109, 4.734, 5.659], [5.32, 7.985, 5.157], [11.352, 7.396, 14.14], [0.682, 5.382, 0.931], [11.356, 3.969, 2.167], [7.681, 4.04, 2.913], [10.21, 2.225, 13.526], [9.417, 10.768, 0.602], [7.118, 9.456, 2.777], [5.947, 1.552, 9.365], [10.303, 7.964, 9.435], [3.395, 9.649, 2.524], [2.855, 11.138, 12.693], [11.752, 5.965, 8.195], [8.809, 11.194, 8.356], [13.524, 11.085, 0.63], [6.11, 1.214, 13.049], [8.909, 6.452, 6.509], [0.807, 0.095, 6.676]]}}, "notes_on_the_results": {"why_null": "Values of youngs_modulus_gpa, bulk_modulus_gpa and shear_modulus_gpa that aren't known to be sound are left out."}, "run_times": ["melt and quench on a learned NEP in LAMMPS, and an anneal on PET-MAD-S 1.6, 6 runs (96 to 104 atoms): 1,186 to 1,698 s each on 4 vCPUs (AMD EPYC).", "r²SCAN+rVV10 relaxation in our DFT code, 6 runs (96 to 104 atoms): 124 to 315 s each on 8 vCPUs (AMD EPYC, Intel Xeon).", "r²SCAN optical spectrum and HSE06 levels in our DFT code, 6 runs (96 to 104 atoms): 92 to 169 s each on 16 vCPUs (AMD EPYC, Intel Xeon)."]}